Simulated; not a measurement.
{"formula": "MgFe3(P2O7)2", "space_group": "P2_1/c", "property": "refractive index and optical absorption", "method": {"name": "r²SCAN+U by independent particles, moved to HSE06's gap, without excitons, local fields, phonons or spin–orbit coupling", "program": "dft", "known_error": "We have no test on magnets, and in our tests on 54 other crystals with direct gaps over 1.2 eV, it missed the refractive index measured below the gap by 3% on average."}, "notes": ["In a magnet one shift for all transitions is crude, and those within an ion's own shell, which colour many such crystals, are missing.", "The onsets share the error of HSE06's gap. In our tests on 44 magnetic insulators of 3d metals, HSE06 missed the measured gap, mostly an edge of absorption, by 0.7 eV on average, and was usually too wide.", "The remaining notes are on the crystal's structure and ground state.", "In our tests on oxides, the gap in r²SCAN with a U missed measured ones by 0.5 eV on average, and was about as often too wide as too narrow.", "r²SCAN+U can choose the wrong magnetic order, or give one to a crystal that really has none."], "caution": "Some of these results are doubtful; see the notes after them.", "values": {"refractive_index_at_long_wavelengths": 1.73, "electronic_permittivity": 2.99, "refractive_index_at_589_nm": 1.75, "birefringence_at_long_wavelengths": 0.008, "birefringence_at_589_nm": 0.009, "abbe_number": 57, "onset_of_direct_absorption_at_1_per_μm_eV": 4.63, "onset_above_band_gap_eV": 1.07, "onset_of_direct_absorption_at_10_per_μm_eV": 6.58, "direct_absorption_at_589_nm_per_μm": 0, "efficiency_of_an_ideal_solar_cell_0.5_μm_thick_by_direct_absorption_percent": 0.0}, "structure": {"cell": {"a": 7.231, "b": 7.416, "c": 9.657, "beta": 112.4}, "sites": [["Mg", "2a", 0, 0, 0], ["Fe", "2b", 0.5, 0, 0], ["Fe", "4e", 0.3147, 0.1323, 0.4826], ["P", "4e", 0.0775, 0.0888, 0.7009], ["P", "4e", 0.3592, 0.7018, 0.1867], ["O", "4e", 0.1269, 0.237, 0.6124], ["O", "4e", 0.1397, 0.5502, 0.8376], ["O", "4e", 0.1551, 0.599, 0.16], ["O", "4e", 0.1861, 0.1101, 0.8728], ["O", "4e", 0.295, 0.6201, 0.6053], ["O", "4e", 0.4659, 0.709, 0.358], ["O", "4e", 0.4743, 0.5861, 0.1179]], "relaxed_in": "r²SCAN+U (U = 2.5 eV on Fe)", "starting_structure": "a calculated one from the Materials Project"}, "ground_state": {"method": "r²SCAN+U", "program": "dft", "energy_above_hull_meV_per_atom": 48, "magnetic_order": "ferrimagnetic", "kind_of_order_is_decided_in_this_method": false}, "notes_on_the_results": {"notes": ["Every transition is moved up by 0.61 eV, which makes the least direct gap 3.95 eV, as in HSE06. The band gap in HSE06 is 3.56 eV, and without a phonon or the flip of a spin nothing is absorbed between the two.", "The transition across r²SCAN+U's least direct gap, at Γ, is forbidden or nearly so: its Kane energy 2|p|²/m is under 0.01 eV. The first transition at that point whose mean Kane energy is 1 eV or more lies 2.87 eV higher.", "Direct absorption that is under 1 per μm, but can still matter in a thick piece, begins at the least direct gap of 3.95 eV.", "Some polarisation reaches 1 per μm at 4.61 eV, but from 4.70 to 4.86 eV none does, and only at 4.92 eV do they all. The first polarisation lies perpendicular to the bc plane and the last at 5° from a, 26° apart. In between, the strongest absorption falls back to 0.41 per μm, at 4.82 eV.", "A weaker band lies below the main absorption, and the onset at 1 per μm may be either's.", "The remaining notes are on the crystal's structure and ground state.", "The magnetic order is undecided, since the lowest states are too close to rank with confidence."]}, "run_times": {"this_property": ["HSE06 single point with band energies (44 atoms, 20 k-points, bands at 7 k-points, spin-polarised): 3.1 min on 32 vCPUs (AMD EPYC).", "r²SCAN+U single point with independent-particle optics (44 atoms, 100 k-points, 308 bands, k·p interpolation between the k-points, spin-polarised): 3.2 min on 16 vCPUs (AMD EPYC).", "r²SCAN+U single point with independent-particle optics (44 atoms, 100 k-points, 1 k-point for the optics, 94 empty bands, spin-polarised): 4.8 min on 16 vCPUs (AMD EPYC).", "Together these used 3.8 vCPU-hours."]}}